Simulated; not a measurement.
{"formula": "Fe2Rh5Ir", "space_group": "I4/mmm", "property": "magnetic moments under pressure", "method": {"name": "r²SCAN, from cells of slightly less and more volume with the shape and atoms relaxed, at 0 K", "program": "dft", "known_error": "In our tests of r²SCAN on three strongly magnetic metals, the net moment's fall with pressure was within 12% of the measured one in two of them, but three times too small in YFe₂, and in 29 crystals whose d ln m/d ln V was 1 or more, another meta-GGA found no magnetic order in half, and typically differed by a factor of two in the rest."}, "notes": ["The values leave out spin–orbit coupling.", "The remaining notes are on the crystal's structure and ground state.", "r²SCAN puts the magnetic metals Cr, Fe and Co too low in energy beside many of their compounds, so one that has been made can seem unstable, most of all where that element is among its competing phases.", "r²SCAN can give a metal moments that are too large, or that the real one lacks, and can choose the wrong order."], "caution": "The crystal's structure or ground state is in some doubt; see the notes after the results.", "values": {"log_moment_slope_with_log_volume": 0.75, "hydrostatic_bulk_modulus_GPa": 254}, "structure": {"cell": {"a": 5.343, "c": 7.571}, "sites": [["Fe", "4c", 0, 0.5, 0], ["Rh", "2a", 0, 0, 0], ["Rh", "8f", 0.25, 0.25, 0.25], ["Ir", "2b", 0, 0, 0.5]], "relaxed_in": "r²SCAN", "starting_structure": "a calculated one from the Alexandria database"}, "ground_state": {"method": "r²SCAN", "program": "dft", "energy_above_hull_meV_per_atom": 32, "magnetic_order": "antiferromagnetic"}, "notes_on_the_results": {"notes": ["With 2% less and more volume (steps of 0.02 in ln V), and the shape and atoms relaxed, in the same magnetic order, the pressure changes by +5.32 and −4.83 GPa, which is a bulk modulus of 254 GPa. Each 1% of volume changes a by 0.34% and c by 0.32%.", "The integral of the spin density's size, which is 1.02 μB per atom, changes by −1.50% when squeezed and by +1.50% when stretched, so d ln m/d ln V is 0.75.", "The remaining notes are on the crystal's structure and ground state.", "In its magnetic order, a distortion shifts atoms by up to 0.01 Å, which is averaged out in the structure that is given."]}, "run_times": {"this_property": ["r²SCAN relaxation in a fixed cell, 8 runs (32 atoms, 210 k-points, spin-polarised): from 1.7 min (1 step) to 6.1 min (3 steps) on 16 vCPUs, summing to 22 min."]}}